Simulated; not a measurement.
{"material": "amorphous Ga₂O₃ on SiGe₃", "family": "amorphous insulators on silicon, germanium and other cubic channels", "design": {"channel": "SiGe3", "host": "Ga", "guest": null, "share": 0.3, "nitrogen": 0}, "what": "one periodic stack of amorphous Ga₂O₃ and SiGe₃(001), with two interfaces", "formula": "Ga58Ge64O103Si24", "method": "A stack is periodic, with two abrupt interfaces on SiGe₃(001), and has no native oxide, interlayer, hydrogen or fixed charge. The insulator has just enough extra anions to take the electrons of the faces' cut bonds. The channel is an unstrained, ordered cell of eight atoms, and not a random alloy. The insulator was melted and quenched between the faces by the learned potential PET-MAD, with every mass set to 25 u, under restraints that keep the channel whole, its back bonds free of anions, the anions apart and the film unpolarised. Then r²SCAN relaxed it for up to about eight steps at one k-point, with the channel's inner planes held, and lined up the two sides by the potentials at their atoms. The insulator's edges are medians over 6 cells of the glass alone, which PET-MAD quenched and r²SCAN relaxed. They are from PBE0 with 1/ε∞ of exact exchange, in one snapshot of PET-MAD's zero-point and 300 K vibrations. The channel's edges are HSE06's at r²SCAN's lattice, with the valence edge raised as spin–orbit coupling raises r²SCAN's. The code is our DFT code, but for the channel's lattice and spin–orbit shift and the glass's ε∞, which are VASP's.", "check_against_measurements": {"summary": "This method failed its check, against internal photoemission from one group on 12 channels and photoemission from seven groups on silicon. Between channels, a change in the insulator's conduction edge over the channel's valence edge was 0.68 eV off (root mean square), where 0.5 was allowed and predicting no change gives 0.70. A change of insulator was 0.69 eV off for electrons, against 0.64, and 0.87 for holes, against 0.92. Without silica, both were about twice as far off as predicting no change. Against internal photoemission, the conduction edges of insulators other than silica lay 0.5 eV too low on silicon, on average, and 0.5 eV too high on germanium. Barriers for holes were 0.7 eV too high on average, and Al₂O₃'s and HfO₂'s on silicon 0.9 to 2.3 eV too high. Nine of the alloy channels weren't compared, SiGe among them. The channel's gap, which the barrier for electrons subtracts, is unchecked, as are the density, the permittivity and the bonds.", "properties": {}}, "caveats": ["The potential feels no long-range field, and it sets where the ions near the interface end up, and so the interface's dipole. Melting eight pairs again in r²SCAN moved their mean barriers by up to 0.7 eV, and the standard errors leave that out.", "A stack has a gap if r²SCAN gives it over 0.3 eV at its one k-point. The others are averaged in, and the mean is unsound if they are the majority.", "By our own rule, a cell is partly crystallised if its cations' strongest Bragg peak is over half a perfect crystal's. Glassy ones have 0.15 to 0.4 of it, and some lie between.", "The hybrid's gaps of these glasses can miss those of real films by about 2 eV either way. Silica's is 9.9 eV against a measured 8.9 (Afanas'ev and Stesmans, 2000)."], "this_stack": {"electron_barrier_ev": 0.051, "hole_barrier_ev": 3.817, "r2scan_gap_at_one_k_point_ev": 0.554}, "mean_of_all_stacks": {"electron_barrier_ev": -0.103, "hole_barrier_ev": 3.971, "percent_with_a_gap": 50.0}, "partly_crystallised": false, "strongest_bragg_peak_of_the_cations": 0.292, "mean_atom_of_the_channel_faces": {"bonds_to_insulator_anions": 2.062, "bonds_to_insulator_cations": 0.0, "bonds_along_the_face": 0.0, "share_with_under_four_bonds": 0.0}, "largest_force_left_ev_angstrom": 0.062, "quench_ps": 14.7, "structure_from_learned_potential": {"lattice_angstrom": [[11.229, 0.0, 0.0], [0.0, 11.229, 0.0], [0.0, 0.0, 32.583]], "sites_fractional": [["Ge", 0.9841, 0.9813, 0.4264], ["Ge", 0.2829, 0.2697, 0.4308], ["Ge", 0.0369, 0.5337, 0.4341], ["Ge", 0.2361, 0.7627, 0.4482], ["Ge", 0.5105, 0.0169, 0.4309], ["Ge", 0.7433, 0.2179, 0.4383], ["Ge", 0.4913, 0.4855, 0.4236], ["Ge", 0.7816, 0.7593, 0.4311], ["Ge", 0.3807, 0.1289, 0.3848], ["Ge", 0.3591, 0.6299, 0.3893], ["Ge", 0.8692, 0.1201, 0.3864], ["Ge", 0.8889, 0.6216, 0.3866], ["Si", 0.1356, 0.3823, 0.3908], ["Si", 0.1379, 0.8737, 0.3896], ["Si", 0.6402, 0.3682, 0.3901], ["Si", 0.6252, 0.8687, 0.3913], ["Si", 0.2522, 0.9995, 0.3459], ["Si", 0.2501, 0.4994, 0.3447], ["Si", 0.7435, 0.9941, 0.3459], ["Si", 0.7545, 0.4978, 0.3467], ["Ge", 0.003, 0.255, 0.3481], ["Ge", 0.009, 0.7553, 0.3451], ["Ge", 0.5098, 0.2561, 0.3446], ["Ge", 0.4978, 0.7473, 0.3473], ["Ge", 0.1264, 0.1236, 0.3016], ["Ge", 0.3736, 0.3764, 0.3016], ["Ge", 0.1264, 0.6236, 0.3016], ["Ge", 0.3736, 0.8764, 0.3016], ["Ge", 0.6264, 0.1236, 0.3016], ["Ge", 0.8736, 0.3764, 0.3016], ["Ge", 0.6264, 0.6236, 0.3016], ["Ge", 0.8736, 0.8764, 0.3016], ["Ge", 0.0014, 0.9986, 0.2575], ["Ge", 0.2486, 0.2514, 0.2575], ["Ge", 0.0014, 0.4986, 0.2575], ["Ge", 0.2486, 0.7514, 0.2575], ["Ge", 0.5014, 0.9986, 0.2575], ["Ge", 0.7486, 0.2514, 0.2575], ["Ge", 0.5014, 0.4986, 0.2575], ["Ge", 0.7486, 0.7514, 0.2575], ["Ge", 0.3736, 0.1236, 0.2144], ["Ge", 0.3736, 0.6236, 0.2144], ["Ge", 0.8736, 0.1236, 0.2144], ["Ge", 0.8736, 0.6236, 0.2144], ["Si", 0.1264, 0.3764, 0.2144], ["Si", 0.1264, 0.8764, 0.2144], ["Si", 0.6264, 0.3764, 0.2144], ["Si", 0.6264, 0.8764, 0.2144], ["Si", 0.2486, 0.9986, 0.1723], ["Si", 0.2486, 0.4986, 0.1723], ["Si", 0.7486, 0.9986, 0.1723], ["Si", 0.7486, 0.4986, 0.1723], ["Ge", 0.0014, 0.2514, 0.1723], ["Ge", 0.0014, 0.7514, 0.1723], ["Ge", 0.5014, 0.2514, 0.1723], ["Ge", 0.5014, 0.7514, 0.1723], ["Ge", 0.1264, 0.1236, 0.1292], ["Ge", 0.3736, 0.3764, 0.1292], ["Ge", 0.1264, 0.6236, 0.1292], ["Ge", 0.3736, 0.8764, 0.1292], ["Ge", 0.6264, 0.1236, 0.1292], ["Ge", 0.8736, 0.3764, 0.1292], ["Ge", 0.6264, 0.6236, 0.1292], ["Ge", 0.8736, 0.8764, 0.1292], ["Ge", 0.001, 0.0005, 0.0854], ["Ge", 0.2552, 0.2505, 0.0803], ["Ge", 0.0031, 0.4937, 0.0845], ["Ge", 0.2516, 0.7548, 0.0852], ["Ge", 0.5025, 0.9987, 0.081], ["Ge", 0.7461, 0.2523, 0.0841], ["Ge", 0.4917, 0.5051, 0.0869], ["Ge", 0.7519, 0.7488, 0.0867], ["Ge", 0.3741, 0.1153, 0.0322], ["Ge", 0.3644, 0.6213, 0.0411], ["Ge", 0.8632, 0.1107, 0.0414], ["Ge", 0.8667, 0.6142, 0.0441], ["Si", 0.1323, 0.3878, 0.0375], ["Si", 0.1374, 0.8874, 0.0431], ["Si", 0.6166, 0.3878, 0.0458], ["Si", 0.6455, 0.8756, 0.0415], ["Si", 0.2127, 0.0182, 0.9879], ["Si", 0.21, 0.5514, 0.9932], ["Si", 0.7951, 0.9504, 0.993], ["Si", 0.7202, 0.5173, 0.0007], ["Ge", 0.011, 0.232, 0.0067], ["Ge", 0.0034, 0.7512, 0.0125], ["Ge", 0.5192, 0.2547, 0.999], ["Ge", 0.5214, 0.7356, 0.0062], ["Ga", 0.8137, 0.5361, 0.612], ["O", 0.3772, 0.4141, 0.8775], ["O", 0.4005, 0.4761, 0.5207], ["Ga", 0.9833, 0.4793, 0.5282], ["Ga", 0.2685, 0.4535, 0.5542], ["Ga", 0.3089, 0.7015, 0.7833], ["O", 0.0717, 0.0678, 0.5541], ["Ga", 0.765, 0.2905, 0.7794], ["O", 0.2375, 0.2006, 0.4764], ["O", 0.2766, 0.8189, 0.6164], ["O", 0.218, 0.8747, 0.4901], ["Ga", 0.453, 0.5046, 0.7725], ["O", 0.7832, 0.653, 0.735], ["Ga", 0.1316, 0.8367, 0.6415], ["O", 0.0293, 0.0435, 0.4722], ["O", 0.292, 0.1756, 0.6771], ["O", 0.9057, 0.9977, 0.7797], ["O", 0.9775, 0.3035, 0.6784], ["Ga", 0.4614, 0.1753, 0.6722], ["Ga", 0.0095, 0.1161, 0.7624], ["O", 0.6169, 0.1949, 0.6431], ["O", 0.1751, 0.0164, 0.6338], ["O", 0.1962, 0.425, 0.6699], ["Ga", 0.0517, 0.2666, 0.9116], ["Ga", 0.6909, 0.9329, 0.9021], ["O", 0.5044, 0.3606, 0.7919], ["O", 0.5237, 0.92, 0.8922], ["Ga", 0.4513, 0.6798, 0.7107], ["O", 0.9014, 0.8525, 0.985], ["O", 0.8786, 0.8749, 0.4462], ["Ga", 0.5029, 0.1801, 0.7736], ["Ga", 0.0238, 0.0544, 0.6096], ["O", 0.3202, 0.0009, 0.7446], ["Ga", 0.7006, 0.5262, 0.7105], ["O", 0.1173, 0.0334, 0.7947], ["O", 0.7892, 0.6809, 0.6344], ["O", 0.0502, 0.1321, 0.8833], ["O", 0.4658, 0.3254, 0.9547], ["Ga", 0.5221, 0.372, 0.5382], ["O", 0.5733, 0.8199, 0.6961], ["O", 0.8534, 0.8587, 0.6901], ["O", 0.4216, 0.611, 0.8163], ["Ga", 0.6178, 0.796, 0.5611], ["Ga", 0.557, 0.8954, 0.6458], ["O", 0.676, 0.4008, 0.5183], ["O", 0.5959, 0.648, 0.5375], ["O", 0.3279, 0.0178, 0.551], ["O", 0.7451, 0.996, 0.9495], ["Ga", 0.8302, 0.8333, 0.6254], ["Ga", 0.6107, 0.3589, 0.6332], ["Ga", 0.3324, 0.1631, 0.5198], ["O", 0.7562, 0.2704, 0.8993], ["O", 0.7793, 0.6946, 0.4829], ["O", 0.3094, 0.5348, 0.6015], ["Ga", 0.7709, 0.2759, 0.9547], ["Ga", 0.8582, 0.7116, 0.8684], ["O", 0.5191, 0.1082, 0.7226], ["O", 0.3766, 0.7348, 0.5461], ["Ga", 0.0454, 0.522, 0.8519], ["O", 0.7067, 0.4741, 0.6578], ["O", 0.5159, 0.4019, 0.5917], ["O", 0.7669, 0.441, 0.9623], ["O", 0.704, 0.9517, 0.6295], ["O", 0.7797, 0.3587, 0.5962], ["O", 0.8804, 0.1391, 0.6186], ["Ga", 0.8189, 0.4094, 0.8737], ["Ga", 0.4334, 0.7924, 0.9142], ["O", 0.9982, 0.7654, 0.7616], ["Ga", 0.3551, 0.4662, 0.6522], ["O", 0.1067, 0.1142, 0.9913], ["O", 0.4579, 0.8219, 0.9675], ["O", 0.6631, 0.1966, 0.9851], ["O", 0.083, 0.2338, 0.6153], ["Ga", 0.3271, 0.3738, 0.9322], ["O", 0.429, 0.0113, 0.4774], ["O", 0.1987, 0.5686, 0.8486], ["Ga", 0.7211, 0.1068, 0.6109], ["O", 0.4762, 0.0181, 0.8013], ["O", 0.557, 0.5646, 0.7328], ["Ga", 0.7669, 0.9502, 0.8054], ["Ga", 0.3786, 0.6912, 0.6031], ["O", 0.86, 0.8214, 0.827], ["Ga", 0.9261, 0.3081, 0.6226], ["O", 0.6639, 0.8978, 0.7647], ["Ga", 0.4491, 0.632, 0.5069], ["O", 0.9846, 0.8934, 0.6193], ["O", 0.504, 0.6433, 0.9011], ["O", 0.4031, 0.3663, 0.4452], ["O", 0.3275, 0.5792, 0.7439], ["Ga", 0.6577, 0.6332, 0.9172], ["O", 0.5531, 0.9226, 0.5326], ["O", 0.0975, 0.1434, 0.7156], ["O", 0.5631, 0.562, 0.4659], ["O", 0.9826, 0.3942, 0.8806], ["O", 0.7782, 0.8247, 0.566], ["O", 0.2531, 0.2818, 0.5539], ["O", 0.9666, 0.4787, 0.6255], ["O", 0.4196, 0.7892, 0.752], ["Ga", 0.5894, 0.0783, 0.5168], ["Ga", 0.0771, 0.9437, 0.5127], ["O", 0.3022, 0.7336, 0.8892], ["O", 0.9593, 0.3192, 0.5472], ["O", 0.8519, 0.5739, 0.5486], ["O", 0.7206, 0.0272, 0.8556], ["Ga", 0.9318, 0.3677, 0.7257], ["O", 0.2275, 0.9764, 0.9409], ["O", 0.9444, 0.4821, 0.4736], ["O", 0.0097, 0.6641, 0.8809], ["Ga", 0.3153, 0.9823, 0.6061], ["O", 0.0662, 0.696, 0.6674], ["Ga", 0.6813, 0.1952, 0.8534], ["O", 0.1062, 0.6502, 0.9848], ["Ga", 0.0978, 0.2317, 0.5563], ["O", 0.516, 0.1888, 0.8646], ["Ga", 0.0642, 0.5318, 0.668], ["O", 0.7379, 0.3462, 0.8304], ["O", 0.283, 0.5222, 0.9522], ["O", 0.5257, 0.7802, 0.6081], ["O", 0.1937, 0.7867, 0.8079], ["O", 0.4649, 0.3517, 0.6699], ["O", 0.9291, 0.2594, 0.7693], ["O", 0.997, 0.5173, 0.7232], ["O", 0.4427, 0.0154, 0.6418], ["O", 0.819, 0.2385, 0.4834], ["O", 0.7687, 0.3938, 0.7362], ["O", 0.1364, 0.8914, 0.6973], ["Ga", 0.874, 0.7409, 0.5305], ["Ga", 0.0271, 0.8878, 0.8067], ["Ga", 0.3627, 0.5816, 0.8685], ["Ga", 0.7893, 0.2841, 0.5376], ["O", 0.1378, 0.6392, 0.4571], ["Ga", 0.6999, 0.56, 0.505], ["O", 0.2963, 0.0257, 0.856], ["O", 0.1937, 0.2902, 0.9354], ["O", 0.9397, 0.2629, 0.9576], ["Ga", 0.157, 0.0156, 0.8894], ["Ga", 0.2183, 0.0366, 0.7017], ["O", 0.6383, 0.626, 0.9769], ["Ga", 0.9267, 0.6181, 0.7641], ["Ga", 0.156, 0.7415, 0.8628], ["Ga", 0.0002, 0.8056, 0.7076], ["O", 0.3892, 0.7487, 0.4684], ["O", 0.6314, 0.1039, 0.4582], ["Ga", 0.4593, 0.0319, 0.8578], ["O", 0.4055, 0.6259, 0.6608], ["O", 0.9299, 0.5375, 0.8118], ["O", 0.0153, 0.8061, 0.5305], ["Ga", 0.4175, 0.3051, 0.8384], ["O", 0.6662, 0.1657, 0.7913], ["O", 0.0761, 0.8884, 0.8651], ["O", 0.1311, 0.5151, 0.5395], ["O", 0.7399, 0.7763, 0.9039], ["Ga", 0.7273, 0.8086, 0.7216], ["Ga", 0.2799, 0.052, 0.7975], ["O", 0.3442, 0.2091, 0.7986], ["Ga", 0.3781, 0.8822, 0.5139], ["O", 0.7712, 0.5642, 0.8835], ["Ga", 0.1462, 0.2607, 0.6709], ["Ga", 0.4896, 0.9406, 0.7489], ["O", 0.7057, 0.1411, 0.5541], ["O", 0.4884, 0.2125, 0.5239]]}, "structure_after_r2scan": {"lattice_angstrom": [[11.229, 0.0, 0.0], [0.0, 11.229, 0.0], [0.0, 0.0, 32.583]], "sites_fractional": [["Ge", 0.9777, 0.9872, 0.4249], ["Ge", 0.2784, 0.2746, 0.4291], ["Ge", 0.0295, 0.5387, 0.4326], ["Ge", 0.2282, 0.7664, 0.4447], ["Ge", 0.5054, 0.0218, 0.4293], ["Ge", 0.7332, 0.2245, 0.4363], ["Ge", 0.484, 0.4887, 0.4229], ["Ge", 0.7764, 0.7651, 0.4294], ["Ge", 0.3756, 0.1323, 0.3839], ["Ge", 0.3528, 0.6321, 0.3893], ["Ge", 0.8622, 0.1248, 0.3858], ["Ge", 0.8828, 0.6257, 0.3857], ["Si", 0.1311, 0.3864, 0.3908], ["Si", 0.1322, 0.8819, 0.3892], ["Si", 0.6341, 0.3748, 0.3898], ["Si", 0.6198, 0.8714, 0.3913], ["Si", 0.2512, 0.0001, 0.3447], ["Si", 0.2493, 0.4998, 0.3443], ["Si", 0.7417, 0.9942, 0.3453], ["Si", 0.7531, 0.4981, 0.3457], ["Ge", 0.0018, 0.2558, 0.3475], ["Ge", 0.0087, 0.757, 0.3447], ["Ge", 0.509, 0.257, 0.344], ["Ge", 0.4955, 0.7461, 0.3469], ["Ge", 0.1264, 0.1236, 0.3016], ["Ge", 0.3736, 0.3764, 0.3016], ["Ge", 0.1264, 0.6236, 0.3016], ["Ge", 0.3736, 0.8764, 0.3016], ["Ge", 0.6264, 0.1236, 0.3016], ["Ge", 0.8736, 0.3764, 0.3016], ["Ge", 0.6264, 0.6236, 0.3016], ["Ge", 0.8736, 0.8764, 0.3016], ["Ge", 0.0014, 0.9986, 0.2575], ["Ge", 0.2486, 0.2514, 0.2575], ["Ge", 0.0014, 0.4986, 0.2575], ["Ge", 0.2486, 0.7514, 0.2575], ["Ge", 0.5014, 0.9986, 0.2575], ["Ge", 0.7486, 0.2514, 0.2575], ["Ge", 0.5014, 0.4986, 0.2575], ["Ge", 0.7486, 0.7514, 0.2575], ["Ge", 0.3736, 0.1236, 0.2144], ["Ge", 0.3736, 0.6236, 0.2144], ["Ge", 0.8736, 0.1236, 0.2144], ["Ge", 0.8736, 0.6236, 0.2144], ["Si", 0.1264, 0.3764, 0.2144], ["Si", 0.1264, 0.8764, 0.2144], ["Si", 0.6264, 0.3764, 0.2144], ["Si", 0.6264, 0.8764, 0.2144], ["Si", 0.2486, 0.9986, 0.1723], ["Si", 0.2486, 0.4986, 0.1723], ["Si", 0.7486, 0.9986, 0.1723], ["Si", 0.7486, 0.4986, 0.1723], ["Ge", 0.0014, 0.2514, 0.1723], ["Ge", 0.0014, 0.7514, 0.1723], ["Ge", 0.5014, 0.2514, 0.1723], ["Ge", 0.5014, 0.7514, 0.1723], ["Ge", 0.1264, 0.1236, 0.1292], ["Ge", 0.3736, 0.3764, 0.1292], ["Ge", 0.1264, 0.6236, 0.1292], ["Ge", 0.3736, 0.8764, 0.1292], ["Ge", 0.6264, 0.1236, 0.1292], ["Ge", 0.8736, 0.3764, 0.1292], ["Ge", 0.6264, 0.6236, 0.1292], ["Ge", 0.8736, 0.8764, 0.1292], ["Ge", 0.9999, 0.0012, 0.0851], ["Ge", 0.2536, 0.2502, 0.0802], ["Ge", 0.0011, 0.4943, 0.0846], ["Ge", 0.2504, 0.7556, 0.0849], ["Ge", 0.5007, 0.9987, 0.0811], ["Ge", 0.7454, 0.2516, 0.0842], ["Ge", 0.4902, 0.5058, 0.0869], ["Ge", 0.7515, 0.7477, 0.0868], ["Ge", 0.3708, 0.1144, 0.0314], ["Ge", 0.3604, 0.6196, 0.04], ["Ge", 0.8595, 0.109, 0.0402], ["Ge", 0.8634, 0.6124, 0.0429], ["Si", 0.128, 0.386, 0.0371], ["Si", 0.133, 0.8856, 0.0421], ["Si", 0.614, 0.3862, 0.046], ["Si", 0.6426, 0.8734, 0.0415], ["Si", 0.2078, 0.0169, 0.9879], ["Si", 0.2047, 0.5486, 0.9928], ["Si", 0.7884, 0.9473, 0.9929], ["Si", 0.716, 0.513, 0.0003], ["Ge", 0.0073, 0.2303, 0.0061], ["Ge", 0.9988, 0.7504, 0.0119], ["Ge", 0.5146, 0.2556, 0.9995], ["Ge", 0.5173, 0.7352, 0.0066], ["Ga", 0.7925, 0.5431, 0.6106], ["O", 0.3669, 0.4094, 0.8772], ["O", 0.382, 0.4865, 0.5188], ["Ga", 0.9656, 0.4886, 0.5271], ["Ga", 0.2502, 0.4645, 0.552], ["Ga", 0.2897, 0.6966, 0.7863], ["O", 0.0519, 0.0766, 0.5524], ["Ga", 0.7465, 0.2913, 0.7789], ["O", 0.227, 0.2059, 0.4742], ["O", 0.2567, 0.8265, 0.6153], ["O", 0.2045, 0.8799, 0.4884], ["Ga", 0.439, 0.5039, 0.7752], ["O", 0.7614, 0.657, 0.7348], ["Ga", 0.1103, 0.8445, 0.6398], ["O", 0.017, 0.0511, 0.4713], ["O", 0.2706, 0.1823, 0.6755], ["O", 0.8918, 0.9982, 0.7815], ["O", 0.9559, 0.3065, 0.6767], ["Ga", 0.4411, 0.1831, 0.6705], ["Ga", 0.9935, 0.116, 0.7626], ["O", 0.5951, 0.2019, 0.64], ["O", 0.1533, 0.023, 0.6313], ["O", 0.1744, 0.4318, 0.6679], ["Ga", 0.0426, 0.2626, 0.9102], ["Ga", 0.676, 0.9278, 0.9026], ["O", 0.4909, 0.3598, 0.7927], ["O", 0.5102, 0.914, 0.8902], ["Ga", 0.4146, 0.6681, 0.7131], ["O", 0.8955, 0.8511, 0.9842], ["O", 0.8793, 0.8741, 0.4448], ["Ga", 0.4883, 0.178, 0.7722], ["Ga", 0.002, 0.061, 0.6073], ["O", 0.3052, 0.0004, 0.741], ["Ga", 0.6794, 0.5297, 0.7104], ["O", 0.1059, 0.0287, 0.7919], ["O", 0.7695, 0.6871, 0.6336], ["O", 0.0412, 0.1288, 0.8812], ["O", 0.4593, 0.3261, 0.9552], ["Ga", 0.5044, 0.3813, 0.5357], ["O", 0.5522, 0.8475, 0.6983], ["O", 0.8315, 0.8635, 0.6895], ["O", 0.4062, 0.6108, 0.8182], ["Ga", 0.5983, 0.8037, 0.5618], ["Ga", 0.5357, 0.9072, 0.6456], ["O", 0.6596, 0.4099, 0.5171], ["O", 0.5809, 0.6574, 0.5369], ["O", 0.3066, 0.027, 0.5491], ["O", 0.7358, 0.99, 0.949], ["Ga", 0.8083, 0.8401, 0.624], ["Ga", 0.5909, 0.3664, 0.6309], ["Ga", 0.3141, 0.1738, 0.5194], ["O", 0.7434, 0.2633, 0.8998], ["O", 0.7665, 0.7031, 0.4819], ["O", 0.2932, 0.5438, 0.5998], ["Ga", 0.7654, 0.2691, 0.9552], ["Ga", 0.842, 0.7038, 0.8678], ["O", 0.5011, 0.118, 0.7202], ["O", 0.3625, 0.7436, 0.5455], ["Ga", 0.0302, 0.5202, 0.8516], ["O", 0.6833, 0.4812, 0.6575], ["O", 0.4987, 0.413, 0.5893], ["O", 0.7617, 0.4354, 0.9618], ["O", 0.683, 0.9598, 0.6278], ["O", 0.7586, 0.3685, 0.5954], ["O", 0.8595, 0.1471, 0.6161], ["Ga", 0.8046, 0.4029, 0.8754], ["Ga", 0.4202, 0.7889, 0.9144], ["O", 0.9805, 0.769, 0.7597], ["Ga", 0.3329, 0.4714, 0.6496], ["O", 0.1032, 0.1149, 0.9887], ["O", 0.4623, 0.821, 0.966], ["O", 0.6543, 0.191, 0.984], ["O", 0.0637, 0.2417, 0.6138], ["Ga", 0.3196, 0.3682, 0.9324], ["O", 0.4253, 0.0172, 0.4767], ["O", 0.1847, 0.5649, 0.8493], ["Ga", 0.7003, 0.1143, 0.6082], ["O", 0.4569, 0.0134, 0.7982], ["O", 0.5344, 0.5641, 0.733], ["Ga", 0.7553, 0.9438, 0.8066], ["Ga", 0.3596, 0.7003, 0.6021], ["O", 0.8485, 0.8154, 0.827], ["Ga", 0.9064, 0.3157, 0.6203], ["O", 0.6495, 0.8943, 0.7672], ["Ga", 0.4359, 0.6417, 0.5056], ["O", 0.9621, 0.9013, 0.6189], ["O", 0.4888, 0.6379, 0.9017], ["O", 0.4013, 0.366, 0.4448], ["O", 0.3056, 0.571, 0.7473], ["Ga", 0.6432, 0.6282, 0.9175], ["O", 0.5339, 0.9331, 0.5355], ["O", 0.0802, 0.15, 0.716], ["O", 0.5503, 0.5689, 0.4656], ["O", 0.9695, 0.3896, 0.8792], ["O", 0.7598, 0.8311, 0.5653], ["O", 0.2324, 0.293, 0.552], ["O", 0.9443, 0.486, 0.625], ["O", 0.3955, 0.7843, 0.7525], ["Ga", 0.5688, 0.085, 0.5149], ["Ga", 0.0648, 0.9491, 0.5109], ["O", 0.2875, 0.7316, 0.8898], ["O", 0.9392, 0.3285, 0.5471], ["O", 0.8344, 0.5825, 0.5477], ["O", 0.7062, 0.0226, 0.8557], ["Ga", 0.9105, 0.3689, 0.7242], ["O", 0.2226, 0.9731, 0.9405], ["O", 0.9352, 0.4898, 0.4725], ["O", 0.9937, 0.6596, 0.8818], ["Ga", 0.294, 0.9901, 0.604], ["O", 0.047, 0.7026, 0.6663], ["Ga", 0.6683, 0.1907, 0.8534], ["O", 0.1025, 0.6491, 0.9842], ["Ga", 0.0781, 0.2399, 0.5549], ["O", 0.5023, 0.1817, 0.8628], ["Ga", 0.0422, 0.5385, 0.667], ["O", 0.7276, 0.3409, 0.8309], ["O", 0.2705, 0.5166, 0.9504], ["O", 0.5082, 0.7845, 0.6098], ["O", 0.1698, 0.7788, 0.8088], ["O", 0.4422, 0.3577, 0.6668], ["O", 0.9094, 0.2589, 0.7674], ["O", 0.9745, 0.5198, 0.7218], ["O", 0.4201, 0.0242, 0.6399], ["O", 0.8084, 0.2489, 0.4815], ["O", 0.7482, 0.3966, 0.736], ["O", 0.1134, 0.9008, 0.6953], ["Ga", 0.8578, 0.7506, 0.5294], ["Ga", 0.0161, 0.8853, 0.8068], ["Ga", 0.3472, 0.5767, 0.8707], ["Ga", 0.7709, 0.2913, 0.5349], ["O", 0.127, 0.6465, 0.456], ["Ga", 0.6851, 0.5699, 0.5043], ["O", 0.2834, 0.0191, 0.8539], ["O", 0.1898, 0.2794, 0.9304], ["O", 0.9345, 0.2589, 0.9563], ["Ga", 0.148, 0.013, 0.8897], ["Ga", 0.1991, 0.0436, 0.7002], ["O", 0.6326, 0.6212, 0.9768], ["Ga", 0.9081, 0.6226, 0.7629], ["Ga", 0.1389, 0.7385, 0.8651], ["Ga", 0.9798, 0.8124, 0.7061], ["O", 0.3801, 0.7602, 0.4681], ["O", 0.6218, 0.1115, 0.4569], ["Ga", 0.4464, 0.0246, 0.8555], ["O", 0.379, 0.6308, 0.6615], ["O", 0.9162, 0.5446, 0.8112], ["O", 0.9987, 0.8169, 0.5317], ["Ga", 0.4039, 0.3, 0.8383], ["O", 0.6491, 0.1653, 0.7907], ["O", 0.0635, 0.8873, 0.8656], ["O", 0.11, 0.527, 0.5422], ["O", 0.7231, 0.7705, 0.9027], ["Ga", 0.7076, 0.8152, 0.7219], ["Ga", 0.2682, 0.0493, 0.7953], ["O", 0.3306, 0.2071, 0.7976], ["Ga", 0.3619, 0.8902, 0.5121], ["O", 0.7546, 0.5578, 0.883], ["Ga", 0.125, 0.267, 0.6693], ["Ga", 0.4715, 0.9349, 0.7454], ["O", 0.6878, 0.1492, 0.5516], ["O", 0.4703, 0.2208, 0.5238]]}, "definitions": "The barrier for holes is the channel's valence edge less the insulator's, and that for electrons is the insulator's conduction edge less the channel's. By our own rule, the glass's valence edge passes over one filled level for every 20 anions, which in oxides usually puts it 0.2 to 0.7 eV under the highest, and with nitrogen can put it further. Its conduction edge passes over up to as many empty levels that are spread over fewer than ten atoms.", "run_times": ["r²SCAN and HSE06 on the channel's crystal in our DFT code (8 atoms): 227 s on 16 vCPUs (AMD EPYC).", "melt, quench and vibrations of the glass with PET-MAD, 6 runs (125 atoms): 2,142 to 2,286 s each on 4 vCPUs (AMD EPYC).", "r²SCAN relaxation of the glass in our DFT code, 6 runs (125 atoms): 135 to 645 s each on 16 vCPUs (AMD EPYC, Intel Xeon).", "levels of the glass in our DFT code, once with HSE06 and twice with dielectric-dependent PBE0, 6 runs (125 atoms): 434 to 827 s each on 16 vCPUs (AMD EPYC).", "melt and quench of the insulator on the channel with PET-MAD, 10 runs (249 atoms): 678 to 1,497 s each on 16 vCPUs (AMD EPYC, Intel Xeon).", "r²SCAN relaxation of the stack in our DFT code, 10 runs (249 atoms): 292 to 657 s each on 16 vCPUs (AMD EPYC, Intel Xeon)."]}